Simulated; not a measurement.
{"formula": "SrCa2AsCl3", "space_group": "P4/mmm", "property": "Bader charges", "method": {"name": "r²SCAN+rVV10, with Bader's analysis of the density", "program": "our DFT code", "known_error": "In our tests on over 100 crystals, our DFT code's and VASP's mean charges of an element differed by 0.01 e in the median, and by about 0.3 e at most, in perchlorates, where our DFT code's match a calculation with all the electrons."}, "notes": ["A Bader charge is not an oxidation state: in a salt it's usually smaller, and in an alloy it also counts how the atoms share the space.", "Our own script averages the atoms' charges, and gives any maximum of the density on a bond between two like atoms of a non-metal or metalloid to those atoms.", "The remaining notes are on the crystal's structure and ground state.", "The gap in r²SCAN+rVV10 is typically 20 to 30% too narrow, by our tests."], "structure": {"cell": {"a": 5.788, "c": 5.952}, "sites": [["Sr", "1a", 0, 0, 0], ["Ca", "2e", 0, 0.5, 0.5], ["As", "1b", 0, 0, 0.5], ["Cl", "1d", 0.5, 0.5, 0.5], ["Cl", "2f", 0, 0.5, 0]], "relaxed_in": "r²SCAN+rVV10", "starting_structure": "a calculated one from the Open Quantum Materials Database"}, "values": {"mean_charges_e": {"Sr": 1.51, "Ca": 1.53, "As": -2.01, "Cl": -0.85}, "mean_basin_volumes_Å3": {"Sr": 18.2, "Ca": 14.4, "As": 42.7, "Cl": 35.6}}, "ground_state": {"method": "r²SCAN+rVV10", "program": "our DFT code", "energy_above_hull_meV_per_atom": 41, "magnetic_order": "none"}, "run_times": {"this_property": ["Our DFT code, r²SCAN+rVV10 single point with Bader charges (7 atoms, 200 k-points): 8 s on 4 vCPUs (AMD EPYC)."]}}